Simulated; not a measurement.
{"formula": "HoFe4Al8", "space_group": "I4/mmm", "property": "surface energy and work function", "of": {"face": "(1 0 1)", "terminations": ["Al, with Fe2Al2 at 0.69 Å beneath it as cut", "Al, with HoFe2Al2 at 1.20 Å beneath it as cut"]}, "method": {"name": "r²SCAN on a slab", "program": "our DFT code", "known_error": "In our r²SCAN tests on four faces of Fe and Ni, work functions were 0.25 to 1.0 eV too low, and Fe's mean surface energy matched measurement; other magnets' are untested."}, "notes": ["The slab was started in the crystal's magnetic order, and no other was tried at the face.", "The surface stress is rough: in our test on one face of a metal, it went from 0.8 to 1.9 N/m with the mesh and the thickness.", "The moments are sizes, for each element's outermost atoms, however deep those lie. Each is within a sphere whose radius is about 0.4 of its atom's shortest bond, so a change in that bond at the face changes the value by that alone.", "The cut breaks 22.9 Al–Al (2.70 to 3.17 Å), 18.3 Fe–Al (2.52 to 2.63 Å), 11.5 Ho–Al (2.97 to 3.16 Å), 4.6 Fe–Fe (2.50 Å) and 4.6 Ho–Fe (3.32 Å) bonds per nm², for the two new faces together.", "The slab's two sides differ, so its energy and stress are their means, and any pair of numbers is in the order of the terminations.", "The slab is bare and stoichiometric. A learned potential (PET-OMat) chose its cut and starting positions, from which r²SCAN relaxed it, with its middle held. A reconstruction may have been missed, and no other thickness was tried.", "The remaining notes are on the crystal's structure and ground state.", "Ho is calculated as trivalent, with its 4f electrons held in the core, so their moment and levels are left out. Its PAW file is pslibrary's, regenerated with an added f projector that was set by agreement with VASP.", "r²SCAN can give a metal moments that are too large, or that the real one lacks, and can choose the wrong order."], "structure": {"cell": {"a": 8.696, "c": 4.993}, "sites": [["Ho", "2a", 0, 0, 0], ["Fe", "8f", 0.25, 0.25, 0.25], ["Al", "8i", 0.3411, 0, 0], ["Al", "8j", 0.2781, 0.5, 0]], "relaxed_in": "r²SCAN", "starting_structure": "a calculated one from the Materials Project", "slab": {"atoms": 39, "thickness_A": 13.0, "surface_cell": {"a": 6.64, "b": 6.64, "gamma": 81.9}}}, "values": {"mean_surface_energy_J_per_m2": 1.85, "work_function_eV": [4.28, 4.11], "mean_tensile_surface_stress_averaged_over_directions_N_per_m": 0.5, "outer_atoms_move_out_from_slab_middle_A": [{"Al": -0.22}, {"Al": -0.1}], "moment_within_spheres_of_topmost_atoms_μB": [{"Fe": 2.54}, {"Fe": 2.47}], "their_moment_within_spheres_in_the_crystal_μB": [{"Fe": 1.99}, {"Fe": 1.99}]}, "ground_state": {"method": "r²SCAN", "program": "our DFT code", "energy_above_hull_meV_per_atom": 0, "magnetic_order_without_4f_moments": "ferromagnetic"}, "notes_on_the_results": {"notes": ["Another cut of this face gives 1.88 J/m², as the mean of its two sides."]}, "run_times": {"this_property": ["The learned potential PET-OMat, first guess at the structure, which DFT may not use (13 atoms): 14 s on 4 vCPUs (AMD EPYC).", "The learned potential PET-OMat, screening and relaxations of candidate slabs, 3 runs (at most 96 atoms): from 56 s (1 face) to 3.1 min (12 faces) on 16 vCPUs (AMD EPYC), summing to 5.2 min.", "Our DFT code, r²SCAN relaxation in a fixed cell, 6 runs (spin-polarised, cell with vacuum): from 58 s (26 atoms, 64 k-points, 4 steps) to 3.3 min (39 atoms, 36 k-points, 7 steps) on 16 vCPUs (AMD EPYC), summing to 11 min.", "Our DFT code, r²SCAN single point, 10 runs (spin-polarised): from 19 s (13 atoms, 11×11×11 k-mesh) to 4.1 min (39 atoms, 81 k-points, cell with vacuum) on 16 vCPUs, summing to 18 min.", "Together these used 8.9 vCPU-hours.", "These runs were for 6 cuts of its faces together."]}}